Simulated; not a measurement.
{"series": "Loss of H from YHZ2 as a radical, in the gas", "what_changes": "the ligand Z, which stays", "about": "These values are gathered from the members' own records, and the series may have further members that aren't given here. A pair of members is compared in the methods that have both. The methods disagree on it if two put it in opposite orders, each by more than any stated margin, and it's otherwise too close to tell if one is within that margin. Signs are counted likewise. A percentage is null where the mean size is within the margin. Agreement between methods doesn't show that they're right.", "quantities": [{"quantity": "the reaction's enthalpy at 298 K, in kJ/mol", "methods_and_checks": ["Single points, in Gaussian bases, on PBE0-D3(BJ) structures, with shared vibrational and spin–orbit terms. CCSD(T) is in a triple-zeta basis, with MP2's correction to quadruple zeta. A member may never have been made. The check that follows covers only the members that are marked as within it. On 30 measured transition metals' bond enthalpies (nearly all to F, Cl or methyl, and none of them to Zr or Hf), ωB97M-V is off by a mean of 18 kJ/mol (4.8%), and passes the marks that were set beforehand."], "members": [{"member": "YCp2H (Z = Cp)", "note": "The DFT code warned of YCp2 in CCSD(T) (large singles), so that method's value is less sure.", "ωB97M-V": 321.8, "PBE0-D3(BJ)": 299.1, "r²SCAN-D4": 303.3, "ωB97M(2)": 307.2, "CCSD(T)": 315.7}, {"member": "YH3 (Z = H)", "ωB97M-V": 306.0, "PBE0-D3(BJ)": 284.8, "r²SCAN-D4": 288.1, "ωB97M(2)": 295.2, "CCSD(T)": 305.0}, {"member": "YHCl2 (Z = Cl)", "ωB97M-V": 302.8, "PBE0-D3(BJ)": 281.6, "r²SCAN-D4": 286.9, "ωB97M(2)": 288.1, "CCSD(T)": 298.0}], "agreement": {"margin": 4.0, "all methods": {"on_each_member's_sign": {"agree": 3, "disagree": 0}, "on_each_pair's_order": {"agree": 2, "disagree": 0, "too_close_to_tell": 1}}, "PBE0-D3(BJ) against ωB97M-V": {"on_each_member's_sign": {"agree": 3, "disagree": 0}, "on_each_pair's_order": {"agree": 2, "disagree": 0, "too_close_to_tell": 1}, "mean_difference": -21.7, "mean_absolute_difference_as_percent_of_the_mean_size": 7.0, "mean_absolute_difference_in_changes_between_members_as_percent_of_their_mean_size": 7.9}, "r²SCAN-D4 against ωB97M-V": {"on_each_member's_sign": {"agree": 3, "disagree": 0}, "on_each_pair's_order": {"agree": 2, "disagree": 0, "too_close_to_tell": 1}, "mean_difference": -17.4, "mean_absolute_difference_as_percent_of_the_mean_size": 5.6, "mean_absolute_difference_in_changes_between_members_as_percent_of_their_mean_size": 13.7}, "ωB97M(2) against ωB97M-V": {"on_each_member's_sign": {"agree": 3, "disagree": 0}, "on_each_pair's_order": {"agree": 2, "disagree": 0, "too_close_to_tell": 1}, "mean_difference": -13.4, "mean_absolute_difference_as_percent_of_the_mean_size": 4.3, "mean_absolute_difference_in_changes_between_members_as_percent_of_their_mean_size": 20.5}, "CCSD(T) against ωB97M-V": {"on_each_member's_sign": {"agree": 3, "disagree": 0}, "on_each_pair's_order": {"agree": 2, "disagree": 0, "too_close_to_tell": 1}, "mean_difference": -3.97, "mean_absolute_difference_as_percent_of_the_mean_size": 1.3, "mean_absolute_difference_in_changes_between_members_as_percent_of_their_mean_size": 26.8}}}, {"quantity": "the length of the bond that breaks, in Å", "methods_and_checks": ["Relaxed in PBE0-D3(BJ), in the DFT code. On 33 measured gas-phase bond lengths, PBE0-D3(BJ) is off by a mean of 0.009 Å (0.5%), and passes the marks that were set beforehand."], "members": [{"member": "YCp2H (Z = Cp)", "PBE0-D3(BJ)": 2.005}, {"member": "YH3 (Z = H)", "PBE0-D3(BJ)": 1.977}, {"member": "YHCl2 (Z = Cl)", "PBE0-D3(BJ)": 1.965}]}]}